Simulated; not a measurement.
{"formula": "Ba3Ga3Si2", "space_group": "Cmcm", "property": "electric field gradients and quadrupole couplings", "method": {"name": "r²SCAN", "program": "dft", "known_error": "In our tests on 74 crystals, 83 quadrupole couplings of various elements lay typically 10% from the measured ones, and within 25% four times in five, though small ones can be far off."}, "notes": ["The gradients are for atoms at rest. Vzz is the tensor's principal value of largest size. A coupling is the size of eQVzz/h, for the isotope's tabulated quadrupole moment Q (Stone, IAEA, INDC(NDS)-0833, 2021). A site's number counts its element's sites in the structure's order."], "caution": "Some of these results are doubtful; see the notes after them.", "structure": {"cell": {"a": 4.283, "b": 12.789, "c": 16.727}, "sites": [["Ba", "4c", 0, 0.0152, 0.25], ["Ba", "8f", 0, 0.332, 0.0946], ["Ga", "4c", 0, 0.7337, 0.25], ["Ga", "8f", 0, 0.0657, 0.0529], ["Si", "8f", 0, 0.377, 0.618]], "relaxed_in": "r²SCAN", "starting_structure": "a calculated one from the Alexandria database"}, "values": {"sites": {"Ba1": {"Vzz_1e21_V_per_m2": -2.95, "asymmetry": 0.94, "isotope": "137Ba", "quadrupole_coupling_size_MHz": 16.8, "highest_NQR_line_MHz": 9.58}, "Ba2": {"Vzz_1e21_V_per_m2": 6.14, "asymmetry": 0.89, "isotope": "137Ba", "quadrupole_coupling_size_MHz": 35.0, "highest_NQR_line_MHz": 19.7}, "Ga1": {"Vzz_1e21_V_per_m2": 4.54, "asymmetry": 0.95, "Vzz_axis": "along a", "isotope": "69Ga", "quadrupole_coupling_size_MHz": 18.8, "highest_NQR_line_MHz": 10.7}, "Ga2": {"Vzz_1e21_V_per_m2": -3.21, "asymmetry": 0.57, "Vzz_axis": "at 13° to its shortest bond (to Ga)", "isotope": "69Ga", "quadrupole_coupling_size_MHz": 13.3, "highest_NQR_line_MHz": 7.0}, "Si": {"Vzz_1e21_V_per_m2": -2.8, "asymmetry": 0.19}}}, "ground_state": {"method": "r²SCAN", "program": "dft", "energy_above_hull_meV_per_atom": 51, "magnetic_order": "none"}, "notes_on_the_results": {"notes": ["By Löwdin's projections, Ga1's p orbital along the axis of Vzz holds 0.69 electrons, and the two across it 0.73 each on average; Ga2's p orbital along the axis of Vzz holds 0.76 electrons, and the two across it 0.74 each on average. These counts move charge from anions to cations, so they compare only between sites with like neighbours, and to about 0.03 electron. In our tests an imbalance of under 0.2 electron followed the gradient poorly.", "At Ba1, Ba2 and Si, a coarser mesh of k-points may change the gradient by up to a quarter, or by 0.04 × 10²¹ V/m² where it is small.", "Where the asymmetry is near 1, Vzz's sign and axis say little."]}, "run_times": {"this_property": ["r²SCAN single point with electric field gradients, 2 runs (16 atoms): 16 s (192 k-points) and 26 s (450 k-points) on 16 vCPUs (AMD EPYC).", "r²SCAN single point (16 atoms, 192 k-points): 25 s on 16 vCPUs (AMD EPYC).", "Together these used 18 vCPU-minutes."]}}